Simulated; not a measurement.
{"formula": "C12H8Br2N2O2Ru", "space_group": "Pc", "property": "Bader charges", "method": {"name": "r²SCAN+rVV10, with Bader's analysis of the density", "program": "our DFT code", "known_error": "In our tests on over 100 crystals, our DFT code's and VASP's mean charges of an element differed by 0.01 e in the median, and by about 0.3 e at most, in perchlorates, where our DFT code's match a calculation with all the electrons."}, "notes": ["Sites are numbered by element in the order of the structure's list, and are given only where an element's atoms differ by 0.05 e or more.", "A Bader charge is not an oxidation state: in a salt it's usually smaller, and in an alloy it also counts how the atoms share the space.", "Our own script averages the atoms' charges, and gives any maximum of the density on a bond between two like atoms of a non-metal or metalloid to those atoms.", "The remaining notes are on the crystal's structure and ground state.", "In a crystal of molecules, the gap in r²SCAN+rVV10 was typically 35 to 45% narrower than by G₀W₀ in our tests."], "values": {"mean_charges_e": {"N": -1.31, "H": 0.1, "Ru": 1.11, "C": 0.34, "O": -1.2, "Br": -0.5}, "charges_of_unlike_sites_e": {"C1": 0.53, "C2": 0.53, "C3": 1.02, "C4": 1.02, "C5": -0.01, "C6": 0.01, "C7": -0.01, "C8": -0.01, "C9": 0.51, "C10": 0.51, "C11": 0.0, "C12": 0.0}, "mean_basin_volumes_Å3": {"N": 12.1, "H": 6.2, "Ru": 13.2, "C": 10.6, "O": 20.6, "Br": 39.1}}, "structure": {"cell": {"a": 8.26, "b": 6.865, "c": 13.265, "beta": 113.8}, "sites": [["N", "2a", 0, 0.0612, 0], ["N", "2a", 0.0081, 0.3945, 0.9012], ["H", "2a", 0.1348, 0.1673, 0.6011], ["H", "2a", 0.1542, 0.3859, 0.3707], ["H", "2a", 0.5572, 0.1115, 0.875], ["H", "2a", 0.5633, 0.3712, 0.8038], ["H", "2a", 0.5689, 0.1948, 0.472], ["H", "2a", 0.5904, 0.3198, 0.2213], ["H", "2a", 0.8677, 0.3392, 0.5901], ["H", "2a", 0.8964, 0.1951, 0.2527], ["Ru", "2a", 0.2239, 0.221, 0.0055], ["C", "2a", 0.0057, 0.1071, 0.5524], ["C", "2a", 0.0222, 0.4374, 0.3544], ["C", "2a", 0.3913, 0.0473, 0.0971], ["C", "2a", 0.405, 0.375, 1.0004], ["C", "2a", 0.6843, 0.0498, 0.9264], ["C", "2a", 0.6933, 0.4259, 0.8178], ["C", "2a", 0.6909, 0.1235, 0.4813], ["C", "2a", 0.7091, 0.3997, 0.2702], ["C", "2a", 0.8409, 0.1406, 0.9374], ["C", "2a", 0.8452, 0.3247, 0.8832], ["C", "2a", 0.8543, 0.2034, 0.5458], ["C", "2a", 0.8758, 0.3305, 0.2877], ["O", "2a", 0.4928, 0.0625, 0.653], ["O", "2a", 0.5182, 0.4684, 0.9972], ["Br", "2a", 0.2056, 0.0388, 0.8348], ["Br", "2a", 0.2145, 0.4174, 0.1657]], "relaxed_in": "r²SCAN+rVV10", "starting_structure": "a measured one from the Crystallography Open Database"}, "ground_state": {"method": "r²SCAN+rVV10", "program": "our DFT code", "energy_above_hull_meV_per_atom": 202, "magnetic_order": "none"}, "notes_on_the_results": {"notes": ["The basins leave out 3% of the cell, where the density is under 0.001 electrons per bohr³."]}, "run_times": {"this_property": ["Our DFT code, r²SCAN+rVV10 single point with Bader charges (54 atoms, 60 k-points): 24 s on 16 vCPUs (AMD EPYC)."]}}